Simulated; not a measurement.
{"formula": "Sr2MgZn2Sn2(PO4)4", "space_group": "P1", "property": "Bader charges", "method": {"name": "r²SCAN, with Bader's analysis of the density", "program": "our DFT code", "known_error": "In our tests on over 100 crystals, our DFT code's and VASP's mean charges of an element differed by 0.01 e in the median, and by about 0.3 e at most, in perchlorates, where our DFT code's match a calculation with all the electrons."}, "notes": ["Sites are numbered by element in the order of the structure's list, and are given only where an element's atoms differ by 0.05 e or more.", "A Bader charge is not an oxidation state: in a salt it's usually smaller, and in an alloy it also counts how the atoms share the space.", "Our own script averages the atoms' charges, and gives any maximum of the density on a bond between two like atoms of a non-metal or metalloid to those atoms.", "The values leave out spin–orbit coupling.", "The remaining notes are on the crystal's structure and ground state.", "The gap of an oxide of Zn, Cd, In or tetravalent Sn in r²SCAN is often half the real one."], "caution": "The crystal's structure or ground state is in some doubt; see the notes after the results.", "values": {"mean_charges_e": {"Sr": 1.7, "Mg": 1.77, "Zn": 0.77, "Sn": 1.42, "P": 3.87, "O": -1.56}, "charges_of_unlike_sites_e": {"O1": -1.58, "O2": -1.62, "O3": -1.55, "O4": -1.62, "O5": -1.58, "O6": -1.5, "O7": -1.52, "O8": -1.56, "O9": -1.53, "O10": -1.56, "O11": -1.63, "O12": -1.62, "O13": -1.52, "O14": -1.54, "O15": -1.51, "O16": -1.62}, "mean_basin_volumes_Å3": {"Sr": 17.7, "Mg": 5.2, "Zn": 16.1, "Sn": 22.3, "P": 2.8, "O": 16.3}}, "structure": {"cell": {"a": 5.696, "b": 8.108, "c": 9.25, "alpha": 69.43, "beta": 78.15, "gamma": 85.81}, "sites": [["Sr", "1a", 0, 0, 0], ["Sr", "1a", 0.3197, 0.5628, 0.9475], ["Mg", "1a", 0.9558, 0.402, 0.7855], ["Zn", "1a", 0.1336, 0.0841, 0.3913], ["Zn", "1a", 0.3139, 0.345, 0.3825], ["Sn", "1a", 0.5665, 0.9508, 0.5087], ["Sn", "1a", 0.744, 0.5913, 0.3992], ["P", "1a", 0.3892, 0.7991, 0.2102], ["P", "1a", 0.5114, 0.2156, 0.7093], ["P", "1a", 0.7943, 0.3374, 0.1758], ["P", "1a", 0.9449, 0.7451, 0.7259], ["O", "1a", -0.0129, 0.8095, 0.8532], ["O", "1a", 0.1551, 0.6214, 0.6964], ["O", "1a", 0.205, 0.9288, 0.2566], ["O", "1a", 0.2669, 0.2569, 0.7964], ["O", "1a", 0.3312, 0.7838, 0.0625], ["O", "1a", 0.3801, 0.6111, 0.3432], ["O", "1a", 0.5039, 0.0261, 0.71], ["O", "1a", 0.5332, 0.3782, 0.1606], ["O", "1a", 0.5533, 0.3377, 0.5326], ["O", "1a", 0.6497, 0.8548, 0.1922], ["O", "1a", 0.7176, 0.2399, 0.7842], ["O", "1a", 0.7208, 0.6262, 0.7734], ["O", "1a", 0.81, 0.1569, 0.3103], ["O", "1a", 0.9013, 0.4839, 0.2149], ["O", "1a", 0.923, 0.8998, 0.5704], ["O", "1a", 0.9499, 0.3269, 0.0223]], "relaxed_in": "r²SCAN", "starting_structure": "a calculated one from the Materials Project"}, "ground_state": {"method": "r²SCAN", "program": "our DFT code", "energy_above_hull_meV_per_atom": 106, "magnetic_order": "none"}, "notes_on_the_results": {"notes": ["The remaining notes are on the crystal's structure and ground state.", "Learned potentials relaxed some other structures of this formula and put them higher, and DFT didn't calculate them, so one may still be lower."]}, "run_times": {"this_property": ["Our DFT code, r²SCAN single point with Bader charges (27 atoms, 112 k-points): 41 s on 16 vCPUs (AMD EPYC)."]}}